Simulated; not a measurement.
{"series": "Loss of an alkene from StBu in MMe3(StBu), in the gas", "what_changes": "the central atom, M", "about": "These values are gathered from the members' own records, and the series may have further members that aren't given here. A pair of members is compared in the methods that have both. The methods disagree on it if two put it in opposite orders, each by more than any stated margin, and it's otherwise too close to tell if one is within that margin. Signs are counted likewise. A percentage is null where the mean size is within the margin. Agreement between methods doesn't show that they're right.", "quantities": [{"quantity": "the reaction's enthalpy at 298 K, in kJ/mol", "methods_and_checks": ["Single points, in Gaussian bases, on PBE0-D3(BJ) structures, with shared vibrational and spin–orbit terms. CCSD(T) is in a triple-zeta basis, with MP2's correction to quadruple zeta. A member may never have been made. The check that follows covers only the members that are marked as within it. On 16 measured enthalpies of reductive elimination (of H2, CH4, SiH4 or a halogen, mostly from groups 13 and 14), ωB97M-V is off by a mean of 11 kJ/mol (3.7%), and passes the marks that were set beforehand."], "members": [{"member": "SiMe3(StBu)", "ωB97M-V": 65.7, "PBE0-D3(BJ)": 73.3, "r²SCAN-D4": 65.3, "ωB97M(2)": 68.8, "CCSD(T)": 66.6}, {"member": "GeMe3(StBu)", "ωB97M-V": 67.0, "PBE0-D3(BJ)": 74.0, "r²SCAN-D4": 66.2, "ωB97M(2)": 70.6, "CCSD(T)": 68.9}], "agreement": {"margin": 4.0, "all methods": {"on_each_member's_sign": {"agree": 2, "disagree": 0}, "on_each_pair's_order": {"agree": 0, "disagree": 0, "too_close_to_tell": 1}}, "PBE0-D3(BJ) against ωB97M-V": {"on_each_member's_sign": {"agree": 2, "disagree": 0}, "on_each_pair's_order": {"agree": 0, "disagree": 0, "too_close_to_tell": 1}, "mean_difference": 7.3, "mean_absolute_difference_as_percent_of_the_mean_size": 11.0, "mean_absolute_difference_in_changes_between_members_as_percent_of_their_mean_size": null}, "r²SCAN-D4 against ωB97M-V": {"on_each_member's_sign": {"agree": 2, "disagree": 0}, "on_each_pair's_order": {"agree": 0, "disagree": 0, "too_close_to_tell": 1}, "mean_difference": -0.6, "mean_absolute_difference_as_percent_of_the_mean_size": 0.9, "mean_absolute_difference_in_changes_between_members_as_percent_of_their_mean_size": null}, "ωB97M(2) against ωB97M-V": {"on_each_member's_sign": {"agree": 2, "disagree": 0}, "on_each_pair's_order": {"agree": 0, "disagree": 0, "too_close_to_tell": 1}, "mean_difference": 3.35, "mean_absolute_difference_as_percent_of_the_mean_size": 5.0, "mean_absolute_difference_in_changes_between_members_as_percent_of_their_mean_size": null}, "CCSD(T) against ωB97M-V": {"on_each_member's_sign": {"agree": 2, "disagree": 0}, "on_each_pair's_order": {"agree": 0, "disagree": 0, "too_close_to_tell": 1}, "mean_difference": 1.4, "mean_absolute_difference_as_percent_of_the_mean_size": 2.1, "mean_absolute_difference_in_changes_between_members_as_percent_of_their_mean_size": null}}}, {"quantity": "the saddle point's enthalpy over the separate reactants at 298 K, in kJ/mol", "methods_and_checks": ["Single points, in Gaussian bases, on PBE0-D3(BJ) structures, with shared vibrational and spin–orbit terms. CCSD(T) is in a triple-zeta basis, with MP2's correction to quadruple zeta. A member may never have been made. The check that follows covers only the members that are marked as within it. A check on 9 measured activation energies (of β-hydride elimination from alkyls of B, Al and Ga, and of the decay of SiH4, Si2H6 and GeH4) missed its marks, as only 5 gave a saddle in PBE0. With ωB97M-V added for such saddles, 9 of the same cases give one, and ωB97M-V is off by a mean of 10 kJ/mol (6.3%), and most on Si2H6, whose saddle lies under its products. Its changes between like molecules are 83% off, and too few are clear for a verdict."], "members": [{"member": "SiMe3(StBu)", "ωB97M-V": 233.7, "PBE0-D3(BJ)": 216.7, "r²SCAN-D4": 197.2, "ωB97M(2)": 239.7, "CCSD(T)": 239.3}, {"member": "GeMe3(StBu)", "ωB97M-V": 241.7, "PBE0-D3(BJ)": 223.4, "r²SCAN-D4": 204.1, "ωB97M(2)": 246.8, "CCSD(T)": 245.8}], "agreement": {"margin": 4.0, "all methods": {"on_each_member's_sign": {"agree": 2, "disagree": 0}, "on_each_pair's_order": {"agree": 1, "disagree": 0}}, "PBE0-D3(BJ) against ωB97M-V": {"on_each_member's_sign": {"agree": 2, "disagree": 0}, "on_each_pair's_order": {"agree": 1, "disagree": 0}, "mean_difference": -17.6, "mean_absolute_difference_as_percent_of_the_mean_size": 7.4, "mean_absolute_difference_in_changes_between_members_as_percent_of_their_mean_size": 16.2}, "r²SCAN-D4 against ωB97M-V": {"on_each_member's_sign": {"agree": 2, "disagree": 0}, "on_each_pair's_order": {"agree": 1, "disagree": 0}, "mean_difference": -37.0, "mean_absolute_difference_as_percent_of_the_mean_size": 15.6, "mean_absolute_difference_in_changes_between_members_as_percent_of_their_mean_size": 13.7}, "ωB97M(2) against ωB97M-V": {"on_each_member's_sign": {"agree": 2, "disagree": 0}, "on_each_pair's_order": {"agree": 1, "disagree": 0}, "mean_difference": 5.55, "mean_absolute_difference_as_percent_of_the_mean_size": 2.3, "mean_absolute_difference_in_changes_between_members_as_percent_of_their_mean_size": 11.2}, "CCSD(T) against ωB97M-V": {"on_each_member's_sign": {"agree": 2, "disagree": 0}, "on_each_pair's_order": {"agree": 1, "disagree": 0}, "mean_difference": 4.85, "mean_absolute_difference_as_percent_of_the_mean_size": 2.0, "mean_absolute_difference_in_changes_between_members_as_percent_of_their_mean_size": 18.8}}}]}